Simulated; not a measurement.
{"formula": "CeMnNi4", "space_group": "F-43m", "property": "orbital make-up of the electronic states", "method": {"name": "r²SCAN, with Löwdin's projections of the states", "program": "our DFT code", "known_error": "In our tests on 61 crystals, our DFT code and VASP agreed within 0.05 eV on a centre and 1 point on a share nine times in ten, but another choice of orbitals often changes a share by 10 to 60% of itself, and typically moves a centre by 0.1 eV, or by 0.3 for an early metal's d and 0.7 for a metal's p."}, "notes": ["Our DFT code projects the states on free atoms' orbitals, made orthogonal by Löwdin's method, and our own script averages over energy, so counts and shares are approximate.", "A shell's centre is the mean energy of the middle 80% of its filled states, over all its element's atoms, and its marks are the means around their 10% and 90% points. Its count includes its share of the bonds, so a formally empty shell has one too.", "Energies are from the Fermi level, and states are counted down to −12 eV, or −17 for Ce 5d. A shell may have gaps between its marks, so its centre is a mean and needn't be a level. Weight in a distant band can pull a mark far out, and the centre too.", "Densities of states are of both spins, and are converged to about 5%, except beside narrow peaks and in dips. Those at the Fermi level are averaged over about 0.1 eV, so beside a steep edge they take in its tail.", "The rest of the states lies in shells that aren't named, such as most elements' outer s, or in no orbital, as between the atoms. Most metals' empty p shells aren't projected on, so their neighbours' counts and shares take in part of that weight.", "The d shell of Ce is wide enough to take in part of the neighbours' states, so its weight in the filled states and at the Fermi level can be too high.", "These states are calculated without spin–orbit coupling, which would split Ce 4f.", "The remaining notes are on the crystal's structure and ground state.", "r²SCAN leaves the 4f electron of trivalent Ce at the Fermi level, which can make an insulator a metal. A partly filled 4f shell has several states in r²SCAN, and a calculation can end in one that is up to 0.1 eV per atom above the lowest.", "r²SCAN can give a metal moments that are too large, or that the real one lacks, and can choose the wrong order."], "values": {"filled_shells": {"Ce 5d": {"electrons_per_atom": 3.2, "centre_eV": -2.93, "lower_mark_eV": -5.0, "upper_mark_eV": -0.7}, "Ce 4f": {"electrons_per_atom": 1.1, "centre_eV": -1.17, "lower_mark_eV": -3.1, "upper_mark_eV": -0.1}, "Mn 3d": {"electrons_per_atom": 5.4, "centre_eV": -3.35, "lower_mark_eV": -4.4, "upper_mark_eV": -1.6}, "Ni 3d": {"electrons_per_atom": 8.8, "centre_eV": -2.02, "lower_mark_eV": -3.6, "upper_mark_eV": -0.8}}, "states_at_the_fermi_level_per_eV_per_atom": 0.45, "mean_states_per_eV_per_atom_in_ranges_from_the_fermi_level": {"−1.5 to 0 eV": 1.7, "−0.3 to 0 eV": 0.84, "0 to 0.3 eV": 0.6, "0 to 1.5 eV": 1.97}, "shares_at_the_fermi_level_percent": {"Ni 3d": 39, "Ce 4f": 28, "Ce 5d": 10, "Mn 3d": 8, "the rest": 14}, "states_at_the_fermi_level_per_eV_per_atom_of_its_element": {"Ce 5d": 0.28, "Ce 4f": 0.75, "Mn 3d": 0.23, "Ni 3d": 0.26}}, "structure": {"cell": {"a": 6.913}, "sites": [["Ce", "4a", 0, 0, 0], ["Mn", "4c", 0.25, 0.25, 0.25], ["Ni", "16e", 0.6236, 0.6236, 0.6236]], "relaxed_in": "r²SCAN", "starting_structure": "a calculated one from the Materials Project"}, "ground_state": {"method": "r²SCAN", "program": "our DFT code", "energy_above_hull_meV_per_atom": 6, "magnetic_order": "ferromagnetic"}, "notes_on_the_results": {"notes": ["Within 1.5 eV of the Fermi level the density of states, per eV and atom and averaged over about 0.1 eV, is highest (4.41) at +1.05 eV. It stays above half of that from +0.93 to +1.23 eV. Within 1.5 eV of the Fermi level it is lowest (0.41) at +0.05 eV."]}, "run_times": {"this_property": ["Our DFT code, r²SCAN single point with density of states (6 atoms, 9×9×9 k-mesh, 17×17×17 k-mesh for the density of states, spin-polarised): 85 s on 4 vCPUs (AMD EPYC)."]}}